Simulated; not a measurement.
{"material": "A free film of α (corundum, R-3c) Ga2O3 with (0001) faces, 10 layers of cations thick, at its crystal's own lattice, bare", "series": ["A free film of α (corundum, R-3c) Ga2O3 with (0001) faces, at its crystal's own lattice, bare. What changes is the thickness."], "method": "Plane-wave PAW DFT in VASP 6.6.1, with static nuclei and a 600 eV cutoff, on a neutral periodic film of Ga20O30 with 14 Å of vacuum and a dipole correction. It was cut from the crystal's r²SCAN+rVV10 structure (indexed on a cell of 4.991, 4.991 and 13.437 Å at 90.0°, 90.0° and 120.0°), with a face of 4.991 × 4.991 Å at 60.0°. Energies are on a 2×4 k-mesh that is shifted off Γ. Levels are on a 4×4 one with Γ, which can miss a band's edge, and so are HSE06's energies, as differences from r²SCAN+rVV10's. One-shot HSE06 is HSE06's energy and levels on r²SCAN+rVV10's orbitals, without self-consistency. There is no vibrational energy, substrate or electrode. The learned potential PET-MAD, with an electrostatic term of ours, relaxed 304 arrangements of a face on 2 cuts of the crystal, with the inside held, and then 15 whole films. With its steps, r²SCAN+rVV10 relaxed 1 structure. No larger cell was searched, and no other phase unless the film fell into it. Every atom was free, with no symmetry. The other functionals' values are single points on that structure and on its crystal's. By our own marks, a film keeps its phase if at most a twentieth of its middle layers' bonds break, as few are new, and as vectors they lie within 0.35 Å of the crystal's on average. A bond that moves by over 1.2 Å counts as broken.", "known_errors": ["r²SCAN+rVV10's bare surface energies, as means over Wulff shapes, against 17 measured on oxides, nearly all by calorimetry on powders: 28% off on average (our mark is 25%), and 7 are too large in size; the changes between them are 79% off (mark 50%), and 37 of 49 go the right way. This missed our marks. The measurements disagree too: monoclinic ZrO2 has 3.45 J/m² by its heat of solution (Radha et al., 2009), and 1.93 by that of adsorbing water (Drazin and Castro, 2015).", "r²SCAN+rVV10's shifts of the outer atoms, against 18 from diffraction on TiO2, Al2O3, MgO and ZnO: 64% off on average (our mark is 40%), and 12 are too large in size; 16 of 18 have the right sign. This missed our marks.", "The crystals' ionisation energies in HSE06, one-shot or self-consistent, against 9 from photoemission on oxides and GaN: 7% off on average (our mark is 10%), and 3 are too large in size; the changes between them are 71% off (mark 50%), and 24 of 27 go the right way. This missed our marks.", "A search with twice the effort, from another seed, found a lower form, by over 0.02 J/m², in 0 of 40 bare films that keep their phase. The largest gain was 0.00 J/m², or 0% of their mean surface energy.", "The records give the forms so found, but a film with no such start may have missed as much.", "In PBEsol, Quantum ESPRESSO's energies for each area differ from VASP's by 1.1% on average, in 82 of our bare films.", "On average over the 11 of our bare Ga2O3 films that had both, one-shot HSE06 differs from self-consistent HSE06 by 0.3% in the energy for each area, +0.09 eV (+1.2%) in the ionisation energy and +0.02 eV (+0.5%) in the gap."], "thickness_at_the_crystal's_density_nm": 2.24, "r²SCAN+rVV10_phase": "Of the 72 bonds that its middle has as cut, it has broken 0, and it has made 0 new. As vectors they lie 0.01 Å from the crystal's. The coordination there is 5.7. So it keeps its phase.", "energies": {"about": "The film's energy over that of its crystal, for the area of its two faces, so it's their mean.", "surface_energy_J_per_m2": {"r²SCAN+rVV10": 1.502, "r²SCAN": 1.261, "PBEsol": 1.109, "LDA": 1.292, "one-shot HSE06": 1.066, "spread_as_percent_of_the_main_value": 29}, "the_compound's_usual_phase": "β (C2/m)", "the_film's_energy_over_that_phase's_crystal_meV_per_cation": {"r²SCAN+rVV10": 200.9, "r²SCAN": 198.3, "PBEsol": 174.0, "LDA": 167.8, "one-shot HSE06": 216.0}, "its_own_crystal's_part_of_that_meV_per_cation": {"r²SCAN+rVV10": -1.3, "r²SCAN": 28.6, "PBEsol": 24.7, "LDA": -6.1, "one-shot HSE06": 72.4}}, "r²SCAN+rVV10_stress": {"about": "The film's stress beyond its crystal's, as the mean of its two faces. It's positive where a face would shrink, and x is along the cell's first axis.", "surface_stress_N_per_m": {"xx": -2.91, "yy": -2.93, "xy": -0.01}}, "levels_eV": {"the_top's_vacuum_over_the_bottom's": {"r²SCAN+rVV10": 0.0, "r²SCAN": 0.0, "PBEsol": 0.0, "LDA": 0.0}, "about_the_edges": "Against the vacuum beside each face. The film's own edges are its last filled and first empty levels, wherever in the film they lie. The crystal's edges are those of the bulk, placed by the mean potential at the middle layers' cations, so they leave out surface states and confinement.", "the_film's_own_edges": {"r²SCAN+rVV10": {"top": {"ionisation_energy": 7.12, "electron_affinity": 3.64}, "bottom": {"ionisation_energy": 7.12, "electron_affinity": 3.63}, "gap": 3.49}, "one-shot HSE06": {"top": {"ionisation_energy": 7.95, "electron_affinity": 3.34}, "bottom": {"ionisation_energy": 7.95, "electron_affinity": 3.33}, "gap": 4.61}}, "the_crystal's_edges": {"r²SCAN+rVV10": {"top": {"ionisation_energy": 7.21, "electron_affinity": 3.69}, "bottom": {"ionisation_energy": 7.2, "electron_affinity": 3.69}, "gap": 3.51}, "one-shot HSE06": {"top": {"ionisation_energy": 7.99, "electron_affinity": 3.39}, "bottom": {"ionisation_energy": 7.99, "electron_affinity": 3.39}, "gap": 4.6}}}, "r²SCAN+rVV10_structure": {"about": "Coordinations are Hoppe's effective ones, with their weighted bond lengths. An anion's charge is Bader's, with its hydrogens'. A face's anions are those down to 1.2 Å under its outer layer of cations. As cut, each layer has cations at more than one height, and the spacings are between the layers' mean heights, not between single planes.", "space_group_within_0.05_A": "P-3", "its_cut_leaves_two_like_faces": true, "the_crystal": {"coordination": 5.7, "bond_A": 1.984, "bader_charge_e": 1.98, "anions": ["6 O on 4 cations at 2.00 Å, -1.32 e"]}, "layers_of_cations_from_the_top": {"coordination": [4.3, 5.9, 5.7, 5.7, 5.7, 5.7, 5.7, 5.7, 5.9, 4.3], "bond_A": [1.891, 1.988, 1.988, 1.983, 1.984, 1.984, 1.983, 1.988, 1.988, 1.891], "bader_charge_e": [1.91, 1.98, 1.97, 1.98, 1.98, 1.98, 1.98, 1.97, 1.98, 1.91]}, "spacings_between_them_A": [2.302, 2.26, 2.23, 2.238, 2.23, 2.26, 2.302], "their_changes_from_the_crystal's_percent": [-20.5, 2.8, 0.9, -0.4, -0.1, -0.4, 0.9, 2.8, -20.5], "each_face's_anions_and_any_foreign_ones_inside": {"top": ["3 O on 3 cations at 1.89 Å, -1.26 e"], "bottom": ["3 O on 3 cations at 1.89 Å, -1.26 e"]}, "cell_A": [[4.991, 0.0, 0.0], [2.495, 4.322, 0.0], [0.0, 0.0, 34.4]], "fractional_positions": {"Ga": "0.6711 0.6652 0.7960; 0.0043 0.9985 0.7675; 0.3375 0.3320 0.7573; 0.6702 0.6658 0.7027; 0.0032 0.9994 0.6871; 0.3365 0.3327 0.6390; 0.6695 0.6662 0.6211; 0.0023 0.9997 0.5737; 0.3351 0.3331 0.5565; 0.6681 0.6667 0.5086; 0.0010 0.0002 0.4914; 0.3341 0.3338 0.4435; 0.6670 0.6672 0.4264; 0.0001 0.0004 0.3790; 0.3330 0.3339 0.3610; 0.6659 0.6673 0.3129; 0.9988 0.0007 0.2973; 0.3315 0.3344 0.2428; 0.6647 0.6678 0.2325; 0.9979 0.0011 0.2040", "O": "0.0340 0.3168 0.7934; 0.6563 0.0281 0.7934; 0.3228 0.6506 0.7934; 0.0046 0.6889 0.7282; 0.3130 0.9997 0.7282; 0.6940 0.3081 0.7282; 0.3651 0.6682 0.6625; 0.6721 0.9686 0.6625; 0.9725 0.3612 0.6625; 0.6387 0.3329 0.5976; 0.3358 0.0301 0.5976; 0.0331 0.6358 0.5976; 0.0015 0.3033 0.5326; 0.3049 0.6967 0.5326; 0.6985 0.9998 0.5325; 0.9707 0.6671 0.4675; 0.6676 0.3637 0.4675; 0.3643 0.9703 0.4675; 0.3336 0.6367 0.4025; 0.6363 0.0309 0.4025; 0.0306 0.3339 0.4025; 0.9972 0.6980 0.3376; 0.6968 0.3054 0.3375; 0.3042 0.9985 0.3375; 0.9751 0.3584 0.2719; 0.6644 0.9775 0.2719; 0.3560 0.6667 0.2719; 0.3462 0.0157 0.2066; 0.0126 0.6381 0.2066; 0.6351 0.3494 0.2066"}}, "run_times": ["a crystal's r²SCAN+rVV10 relaxation in VASP, with steps from PET-MAD, 2 runs (10 atoms): 616 to 629 s each on 16 vCPUs (AMD EPYC).", "a search of the faces with the learned potential PET-MAD, 3 runs (50 atoms): 75 to 134 s each on 16 vCPUs (AMD EPYC, Intel Xeon).", "a film's r²SCAN+rVV10 relaxation in VASP, with steps from PET-MAD (50 atoms): 2,277 s on 32 vCPUs (AMD EPYC).", "relaxations with the learned potential PET-MAD (50 atoms): 63 s on 8 vCPUs (AMD EPYC).", "a film's single points in VASP, in r²SCAN+rVV10, r²SCAN, PBEsol and the LDA, with Bader's charges by critic2 (50 atoms): 825 s on 32 vCPUs (Intel Xeon).", "a film's one-shot HSE06 single point in VASP, after one in r²SCAN+rVV10 (50 atoms): 2,408 s on 32 vCPUs (AMD EPYC).", "a crystal's single points in VASP, in r²SCAN+rVV10, r²SCAN, PBEsol and the LDA, with Bader's charges by critic2 (10 atoms): 404 s on 8 vCPUs (AMD EPYC).", "a crystal's one-shot HSE06 single point in VASP, after one in r²SCAN+rVV10, 3 runs (10 atoms): 357 to 464 s each on 16 vCPUs (AMD EPYC, Intel Xeon).", "a crystal's single points in VASP, in r²SCAN+rVV10, r²SCAN, PBEsol and the LDA, with Bader's charges by critic2, 2 runs (10 atoms): 281 to 400 s each on 16 vCPUs (AMD EPYC, Intel Xeon)."]}